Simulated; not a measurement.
{"formula": "C10H22O4SeSn2", "space_group": "P-1", "property": "effective masses", "method": {"name": "r²SCAN+rVV10 without spin–orbit coupling or phonons, as the bare bands' conductivity masses, averaged over each edge's carriers at 300 K", "program": "The DFT code and BoltzTraP2 26.3.1"}, "notes": ["A carrier's mass is the harmonic mean over directions.", "The distance to the next band is the least at one k-point, among the states within 0.1 eV of the edge.", "A density-of-states mass gives the effective density of states at 300 K, and can lie under the conductivity mass where a band isn't parabolic.", "Values are capped at 50 mₑ. A heavier mass is only rough, and the interpolation's noise can make it far too light.", "Coordinates of k are in the reciprocal axes of the conventional cell.", "The remaining notes are on the crystal's structure and ground state.", "The gap in r²SCAN+rVV10 is typically 20 to 30% too narrow, by our tests."], "caution": "Some of these results are doubtful; see the notes after them.", "values": {"electron_mass_mₑ": 38, "electron_masses_by_direction_mₑ": {"at 22° from the normal to the bc plane": 19, "at 10° from [01−1]": "over 50", "at 5° from [1−1−1]": "over 50"}, "electron_mass_within_layers_mₑ": 38, "electron_density_of_states_mass_mₑ": 16, "effective_density_of_conduction_states_at_300_K_per_cm3": 1.5e+21, "conduction_bottom_at": "near k = (−0.02, 0.2, 0.14)", "distance_to_the_next_conduction_band_eV": 0.01, "hole_mass_mₑ": 47, "hole_masses_by_direction_mₑ": {"at 4° from a": 22, "at 11° from [111]": "over 50", "at 2° from [01−1]": "over 50"}, "hole_mass_within_layers_mₑ": 38, "hole_density_of_states_mass_mₑ": 17, "effective_density_of_valence_states_at_300_K_per_cm3": 1.7e+21, "valence_top_at": "zone-boundary point k = (0, 0.5, −0.5)", "distance_to_the_next_valence_band_eV": 0.0}, "structure": {"cell": {"a": 8.093, "b": 9.909, "c": 10.769, "alpha": 99.57, "beta": 100.98, "gamma": 110.69}, "sites": [["Sn", "2i", 0.1286, 0.4675, 0.2924], ["Sn", "2i", 0.3024, 0.097, 0.7596], ["H", "2i", 0.0788, 0.6023, 0.953], ["H", "2i", 0.0575, 1.0026, 0.2535], ["H", "2i", 0.0493, 0.7074, 0.2742], ["H", "2i", 0.0639, 0.9864, 0.8974], ["H", "2i", 0.0254, 0.7562, 0.9291], ["H", "2i", 0.0626, 0.1612, 0.8769], ["H", "2i", 0.1276, 0.2467, 0.405], ["H", "2i", 0.1385, 0.3998, 0.0381], ["H", "2i", 0.1392, -0.0146, 0.4981], ["H", "2i", 0.1221, 0.7133, 0.441], ["H", "2i", 0.1697, 0.4081, 0.5288], ["H", "2i", 0.2881, 0.7698, 0.3518], ["H", "2i", 0.3505, 0.3931, 0.4637], ["H", "2i", 0.3713, 1.0088, 0.5314], ["H", "2i", 0.3495, 0.7272, 0.1054], ["H", "2i", 0.362, 0.592, 0.8801], ["H", "2i", 0.3158, 0.1672, 0.5297], ["H", "2i", 0.3612, 0.9088, 0.1648], ["H", "2i", 0.4241, 0.666, 0.5885], ["H", "2i", 0.4215, 0.391, 0.0321], ["H", "2i", 0.436, 0.8689, 0.0237], ["H", "2i", 0.4992, 0.8643, 0.6418], ["C", "2i", 0.0305, 0.3646, 0.0874], ["C", "2i", 0.0643, 0.0561, 0.8292], ["C", "2i", 0.151, 0.6921, 0.3466], ["C", "2i", 0.204, 0.3668, 0.4412], ["C", "2i", 0.262, 0.7365, 0.6999], ["C", "2i", 0.2784, 0.0604, 0.5545], ["C", "2i", 0.4291, 0.8455, 0.1184], ["C", "2i", 0.4407, 0.7586, 0.667], ["C", "2i", 0.4657, 0.4438, 0.7869], ["C", "2i", 0.4941, 0.5939, 0.87], ["O", "2i", 0.1567, 0.6016, 0.6853], ["O", "2i", 0.2234, 0.8447, 0.7412], ["O", "2i", 0.3328, 0.3359, 0.8], ["O", "2i", 0.432, 0.5724, 0.2826], ["Se", "2i", 0.3726, 0.2261, 0.1783]], "relaxed_in": "r²SCAN+rVV10", "starting_structure": "a measured one from the Crystallography Open Database"}, "ground_state": {"method": "r²SCAN+rVV10", "program": "dft", "energy_above_hull_meV_per_atom": 173, "magnetic_order": "none"}, "notes_on_the_results": {"notes": ["Electrons, whose edge lies at a point near k = (−0.02, 0.2, 0.14): 19.4 mₑ at 22° from the normal to the bc plane, 52 at 10° from [01−1] and 130 at 5° from [1−1−1], with a harmonic mean of 38.1. Within the layers the mass runs from 25.9 mₑ at 24° from the normal to the bc plane to 70 at 18° from b, with a harmonic mean of 37.8, or 34.1 with the heavier counted as 50. Their density-of-states mass, with all bands and valleys, is 15.6 mₑ. At the edge's own wavevector, the next band lies 0.06 eV higher. Among the states within 0.1 eV of the edge, that vertical distance falls to about 0.01 eV.", "Holes, whose edge lies at the zone-boundary point k = (0, 0.5, −0.5): 22.4 mₑ at 4° from a, 73 at 11° from [111] and 200 at 2° from [01−1], with a harmonic mean of 47.3. Within the layers the mass runs from 22.5 mₑ along a to 120 at 15° from the normal to the ac plane, with a harmonic mean of 37.7, or 31.1 with the heavier counted as 50. Their density-of-states mass, with all bands and valleys, is 16.6 mₑ. At the edge's own wavevector, the next band lies 0.04 eV lower. Among the states within 0.1 eV of the edge, that vertical distance falls to zero.", "A check of the slopes at some points suggests that the interpolation makes the electrons about 10% too heavy.", "The remaining notes are on the crystal's structure and ground state.", "Its volume ends 10% smaller and its cell's c ends 6% shorter than in the measured structure from which it began. The calculation leaves out thermal and zero-point expansion."], "on_the_method": {"known_error": "We have no test on bands as narrow as its electrons' and holes', whose masses depend strongly on the functional, and whose real carriers often hop as small polarons."}}, "run_times": {"this_property": ["r²SCAN+rVV10 single point with band energies, 5 runs (78 atoms, 18 k-points): from 15 s (bands at 2 k-points) to 2.1 min (bands at 320 k-points) on 16 vCPUs (AMD EPYC), summing to 5.6 min.", "BoltzTraP2, band interpolation and Boltzmann transport (78 atoms, 6 bands, 92 irreducible k-points): 3 s on 4 vCPUs (AMD EPYC).", "Together these used 90 vCPU-minutes."]}}